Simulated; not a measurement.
{"formula": "CsPuTaO6", "space_group": "Imma", "property": "magnetic ground state among collinear orders", "method": {"name": "r²SCAN", "program": "dft", "known_error": "On compounds of Ce, Yb and the actinides in our tests, it told rightly whether a magnet has a net moment or is an antiferromagnet in 29 of 41, and gave moments to 30 of 43 that have no magnetic order."}, "notes": ["The moments are spins alone, and a site's is that within a sphere whose radius is about 0.4 of its atom's shortest bond.", "A label such as O3 counts that element's sites, in the structure's order.", "The values with spin–orbit coupling rest on a further run, with no atom moved and the spins started along c. All the others leave it out. A small change in an actinide's spin doesn't show that the coupling matters little.", "A partly filled 5f shell has several states in r²SCAN, and a calculation can end in one that is up to 0.1 eV per atom above the lowest, with another gap and another ranking of the magnetic orders.", "The moments on plutonium are the spins alone, without the orbital moment, which opposes the spin and is usually as large or larger. The real moments on plutonium, and their order, may be quite different, or they may vanish.", "r²SCAN puts the filled 5f levels of plutonium too high and the empty ones too low, so the real gap may be much wider than r²SCAN's, as it was by 1.5 to 2 eV in our tests of three dioxides.", "The ground state's band edges weren't searched for again with spin–orbit coupling, so its gap with that may be too wide. The ground state's two gaps alone don't show whether spin–orbit coupling has inverted the bands.", "With spin–orbit coupling a gap in r²SCAN is usually too narrow, unless the bands are inverted, so it needn't be nearer the real one than the gap without."], "caution": "Some of these results are doubtful; see the notes after them.", "structure": {"cell": {"a": 7.414, "b": 7.753, "c": 10.722}, "sites": [["Cs", "4e", 0, 0.25, 0.6186], ["Pu", "4a", 0, 0, 0], ["Ta", "4c", 0.25, 0.25, 0.25], ["O", "4e", 0, 0.25, 0.3071], ["O", "4e", 0, 0.25, 0.9262], ["O", "16j", 0.1932, 0.066, 0.1263]], "relaxed_in": "r²SCAN", "starting_structure": "a calculated one from the Alexandria database"}, "values": {"magnetic_order": "antiferromagnetic", "kind_of_order_is_decided_in_this_method": true, "net_moment_μB_per_formula_unit": 0.0, "site_moments_μB": {"Pu": [2.03, -2.03], "O3": [0.07, -0.07]}, "with_spin_orbit": {"sizes_of_spin_moments_μB": {"Pu": 1.79}}, "without_it_on_the_same_k_points": {"sizes_of_spin_moments_μB": {"Pu": 2.03}}}, "ground_state": {"method": "r²SCAN", "program": "dft", "energy_above_hull_meV_per_atom": 57}, "notes_on_the_results": {"notes": ["By their coarse meshes of k-points, the list's energies can be several meV off.", "Spins are opposed in all of the Pu–Pu pairs at 3.88 Å. The spins form alternating (010) layers, 3.9 Å apart.", "This is the lowest state found from nine collinear starts. The list's distances and energies, per Pu, are from rougher runs with fewer k-points, on the structure relaxed from parallel spins. With the two compared states relaxed and with the full k-points, this state lies 4.2 meV per Pu below parallel spins. The order that is lowest in the list ends 3.2 meV per Pu above this one. The list leaves out further states, from +8.8 up.", "This order ends lower than in the list, after a relaxation that shifts atoms by up to 0.04 Å."]}}